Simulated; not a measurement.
{"formula": "CoPdO4", "space_group": "Imm2", "property": "relaxed structure and formation energy", "method": {"name": "r²SCAN+U (U = 2.3 eV on Co)", "program": "dft", "known_error": "On oxides and halides with a U in our tests, it missed measured formation enthalpies by 0.03 eV per atom and volumes by 1% on average. Its competing phases and elements may have used any of our builds. Put on one zero, their energies agreed within 0.13 meV per atom in nine of ten, but about one magnetic run in fifty ended in another state."}, "notes": ["A learned potential took the relaxation's first steps, and DFT finished it. No distortion of lower symmetry was looked for, except any that an order of spins or orbitals brings, so the crystal may be unstable against one.", "The hull is built from a list of measured and predicted phases of these elements, in the same method. Most of those were relaxed by a learned potential and then loosely by DFT, which in a few left the potential's cell as it was.", "The energies of the metals with a U, and of O₂, F₂ and Cl₂, each have a shift that is fitted to measured formation enthalpies.", "The states at the Fermi level are averaged over about 0.1 eV.", "A label such as Co1 counts that element's sites, in the structure's order.", "The formation energy is relative to Co's fitted energy, fcc Pd (ferromagnetic in r²SCAN, unlike the real metal; the moments lower that metal by about 10 meV per Pd atom) and O₂'s fitted energy.", "Our list of phases has no other structure of this formula, so none was compared.", "r²SCAN+U can choose the wrong magnetic order, or give one to a crystal that really has none.", "With a U, an order of the d orbitals can distort a crystal far more than it really does."], "caution": "Some of these results are doubtful; see the notes after them.", "values": {"formation_energy_eV_per_atom": -0.674, "energy_above_hull_meV_per_atom": 109, "band_gap_eV": 0.0, "states_at_fermi_level_per_eV_per_atom": 0.26, "unenhanced_sommerfeld_coefficient_mJ_per_K2_per_mol_of_atoms": 0.62, "density_g_per_cm3": 6.38, "volume_Å3_per_atom": 9.95, "magnetic_order": "ferromagnetic", "kind_of_order_is_decided_in_this_method": false, "net_moment_μB_per_formula_unit": 3.0, "dimensions_of_bonding": 3, "is_polar": true, "nearest_neighbours_Å": {"Co–O": 1.86, "Pd–O": 1.93}, "neighbours": {"Co1": "6 O (4 at 1.86 and 2 at 1.91 Å) [CoO₆ octahedron, angles 77 to 101°]", "Co2": "6 O (2 at 1.93, 2 at 1.94 and 2 at 1.96 Å) [CoO₆ octahedron, angles 77 to 101°]", "Pd1 and Pd2": "6 O at 1.93 to 1.99 Å [PdO₆ octahedron, angles 73 to 105°]", "O1 and O4": "2 Co at 1.86 to 1.96 Å and 1 Pd at 1.97 to 1.99 Å", "O2 and O3": "2 Pd at 1.93 to 1.99 Å and 1 Co at 1.91 to 1.93 Å"}, "shortest_distances_of_other_pairs_Å": {"Co–Pd": 2.97, "Pd–Pd": 3.47, "Co–Co": 3.48}, "lowest_mixture_of_other_formulas": [{"formula": "PdO2", "space_group": "Pnnm", "share_of_atoms": 0.5, "formation_energy_eV_per_atom": -0.547, "structure_is_by_analogy": true}, {"formula": "Co3O4", "space_group": "Fd-3m", "share_of_atoms": 0.389, "formation_energy_eV_per_atom": -1.309, "structure_is_from": "the Materials Project"}, {"formula": "O2", "share_of_atoms": 0.111}], "energy_above_that_mixture_meV_per_atom": 109}, "structure": {"cell": {"a": 6.264, "b": 6.284, "c": 6.066}, "sites": [["Co", "2a", 0, 0, 0], ["Co", "2b", 0, 0.5, 0.2466], ["Pd", "2a", 0, 0, 0.4896], ["Pd", "2b", 0, 0.5, 0.7437], ["O", "4c", 0.2974, 0, 0.992], ["O", "4c", 0.3078, 0, 0.4979], ["O", "4d", 0, 0.1893, 0.7528], ["O", "4d", 0, 0.1919, 0.2338]], "relaxed_in": "r²SCAN+U (U = 2.3 eV on Co)", "before_relaxation": {"source": "a calculated one from the Alexandria database", "space_group": "I4_1md", "cell": {"a": 6.378, "c": 6.098}, "sites": [["Co", "4a", 0, 0, 0], ["Pd", "4a", 0, 0, 0.4952], ["O", "8b", 0, 0.1895, 0.7568], ["O", "8b", 0, 0.1948, 0.2365]]}}, "notes_on_the_results": {"notes": ["The crystal's structure is within 0.1 Å of space group I4_1md.", "The crystal's relaxation began in space group I4_1md with 12 atoms in the primitive cell, and didn't keep that symmetry.", "Through its 6 O, each Co shares edges with 2 Pd, and corners with 4 Co (Co–O–Co 132 to 133°) and 4 Pd. Through its 6 O, each Pd shares edges with 2 Co, and corners with 4 Co and 4 Pd (Pd–O–Pd 125 to 127°).", "Occupations of the d shells' natural orbitals, out of 1 for each spin, with U = 2.3 eV on Co: Co1, majority 1.00, 0.99 × 2, 0.60, 0.58 and minority 0.98, 0.93, 0.39, 0.31 × 2; Co2, majority 1.00, 0.99 × 2, 0.96, 0.95 and minority 0.98, 0.33, 0.28, 0.22 × 2.", "The electrons with a U may settle in several states, and this is the lowest that a search found in this cell. The orbitals with a U have less symmetry than the starting structure, and the atoms were free to follow.", "It has no gap, as the valence and conduction bands overlap, by at least 0.43 eV.", "The crystal comes out as a metal with its U, which suits insulators: a U favours moments, and an order of charges or orbitals that would open a gap can be missed."]}, "run_times": {"relaxation_and_ground_state": ["The learned potential PET-OMat, first guess at the structure, which DFT may not use (12 atoms): 7 s on 4 vCPUs (AMD EPYC).", "r²SCAN+U single point, 47 runs (12 atoms): from 8 s (45 k-points, spin-polarised, light settings) to 1.8 min (6×6×6 k-mesh, spin-polarised, light settings) on 4 vCPUs (Intel Xeon), summing to 21 min.", "r²SCAN+U single point, 40 runs (spin-polarised): from 11 s (24 atoms, 108 k-points, light settings) to 1.8 min (24 atoms, 384 k-points) on 16 vCPUs, summing to 16 min.", "r²SCAN+U search for the lowest filling of the orbitals, 4 runs (12 atoms, 3×3×3 k-mesh, spin-polarised, light settings): 14 s to 2.6 min each on 4 vCPUs (Intel Xeon), summing to 5.2 min.", "r²SCAN+U relaxation, 12 runs: from 14 s (12 atoms, 7×7×7 k-mesh, spin-polarised, 6 steps) to 2.7 min (24 atoms, 192 k-points, spin-polarised, 12 steps) on 16 vCPUs (Intel Xeon), summing to 12 min.", "r²SCAN+U single point with band energies, 7 runs (12 atoms, 9×9×9 k-mesh, spin-polarised): from 25 s (bands at 30 k-points) to 75 s (bands at 457 k-points) on 16 vCPUs (Intel Xeon), summing to 4.7 min.", "Together these used 11 vCPU-hours."]}}